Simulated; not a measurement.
{"formula": "ScCo4Sn2Ge4", "space_group": "I-42m", "property": "magnetic ground state among collinear orders", "method": {"name": "r²SCAN", "program": "dft", "known_error": "On metals of V to Ni other than oxides and halides in our tests, it told rightly whether a magnet has a net moment or is an antiferromagnet in 82 of 96, made strong magnets' net moments 14% too large on average, and gave moments to 13 of 22 that have no magnetic order. Its competing phases and elements may have used any of our builds. Put on one zero, their energies agreed within 0.13 meV per atom in nine of ten, but about one magnetic run in fifty ended in another state."}, "notes": ["The values leave out spin–orbit coupling.", "r²SCAN puts the magnetic metals Cr, Fe and Co too low in energy beside many of their compounds, so one that has been made can seem unstable, most of all where that element is among its competing phases. r²SCAN puts grey tin, the reference for Sn, about 0.1 eV per atom too far below white tin, the metal (against the real difference in Mehl et al., arXiv:2010.07168). So a metal's formation energy can be about 0.1 eV too high for each Sn atom, as our fit to measured intermetallics also finds, with a wide scatter. That changes its energy above the hull only where elemental Sn is a competing phase."], "values": {"magnetic_order": "none", "kind_of_order_is_decided_in_this_method": true, "net_moment_μB_per_formula_unit": 0.0}, "structure": {"cell": {"a": 6.482, "c": 8.317}, "sites": [["Sc", "2a", 0, 0, 0], ["Co", "8i", 0.1708, 0.1708, 0.4113], ["Sn", "4c", 0, 0.5, 0], ["Ge", "8i", 0.1688, 0.1688, 0.7028]], "relaxed_in": "r²SCAN", "starting_structure": "a calculated one from the Open Quantum Materials Database"}, "ground_state": {"method": "r²SCAN", "program": "dft", "energy_above_hull_meV_per_atom": 86}, "notes_on_the_results": {"notes": ["No lower state came from starting with parallel or opposed spins."]}}